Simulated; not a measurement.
{"formula": "Cs3Sb2I6Cl3", "space_group": "P-3m1", "property": "orbital make-up of the electronic states", "method": {"name": "r²SCAN+rVV10, with Löwdin's projections of the states", "program": "our DFT code", "known_error": "In our tests on 61 crystals, our DFT code and VASP agreed within 0.05 eV on a centre and 1 point on a share nine times in ten, but another choice of orbitals often changes a share by 10 to 60% of itself, and typically moves a centre by 0.1 eV, or by 0.3 for an early metal's d and 0.7 for a metal's p."}, "notes": ["Our DFT code projects the states on free atoms' orbitals, made orthogonal by Löwdin's method, and our own script averages over energy, so counts and shares are approximate.", "A shell's centre is the mean energy of the middle 80% of its filled states, over all its element's atoms, and its marks are the means around their 10% and 90% points. Its count includes its share of the bonds, so a formally empty shell has one too.", "Energies are from the valence-band top, and states are counted down to −17 eV. A shell may have gaps between its marks, so its centre is a mean and needn't be a level. Weight in a distant band can pull a mark far out, and the centre too.", "The shares of the highest filled and the lowest empty state are means over any states that are degenerate with them. Those within 0.3 eV can differ, since a flatter band nearby can outweigh that state.", "The rest of the states lies in shells that aren't named, such as most elements' outer s, or in no orbital, as between the atoms. Most metals' empty p shells aren't projected on, so their neighbours' counts and shares take in part of that weight.", "The empty d shell of Cs isn't projected on, so the other atoms' shares take in part of that weight.", "These states are calculated without spin–orbit coupling, which would split Cs 5p, I 5p and Sb 5p.", "The remaining notes are on the crystal's structure and ground state.", "The gap of a halide in r²SCAN+rVV10 is typically 25 to 35% too narrow, by our tests.", "With spin–orbit coupling a gap in r²SCAN+rVV10 is usually too narrow, so it needn't be nearer the real one than the gap without."], "structure": {"cell": {"a": 8.158, "c": 9.815}, "sites": [["Cs", "1a", 0, 0, 0], ["Cs", "2d", "1/3", "2/3", 0.3024], ["Sb", "2d", "1/3", "2/3", 0.8351], ["I", "6i", 0.1655, 0.8345, 0.6712], ["Cl", "3e", 0.5, 0, 0]], "relaxed_in": "r²SCAN+rVV10", "starting_structure": "a calculated one, made by putting other elements into a structure from the Materials Project or the Crystallography Open Database and relaxing it with the learned potential PET-OMat"}, "values": {"filled_shells": {"Cs 5p": {"electrons_per_atom": 6.0, "centre_eV": -7.84, "lower_mark_eV": -7.9, "upper_mark_eV": -7.8}, "Sb 5s": {"electrons_per_atom": 1.9, "centre_eV": -8.18, "lower_mark_eV": -12.6, "upper_mark_eV": -0.9}, "Sb 5p": {"electrons_per_atom": 2.3, "centre_eV": null, "lower_mark_eV": null, "upper_mark_eV": -1.9}, "I 5p": {"electrons_per_atom": 5.4, "centre_eV": -1.78, "lower_mark_eV": -3.6, "upper_mark_eV": -0.8}, "Cl 3p": {"electrons_per_atom": 5.6, "centre_eV": -2.71, "lower_mark_eV": -4.4, "upper_mark_eV": -1.6}}, "shares_within_0.3_eV_of_the_valence_band_top_percent": {"I 5p": 56, "Cl 3p": 21, "Sb 5s": 19, "Sb 5p": 3, "the rest": 1}, "shares_within_0.3_eV_of_the_conduction_band_bottom_percent": {"Sb 5p": 60, "I 5p": 25, "Sb 5s": 2, "Cl 3p": 1, "the rest": 12}, "shares_of_the_highest_filled_state_percent": {"I 5p": 58, "Sb 5s": 20, "Cl 3p": 19, "Sb 5p": 1, "the rest": 1}, "shares_of_the_lowest_empty_state_percent": {"Sb 5p": 61, "I 5p": 23, "Sb 5s": 3, "the rest": 13}}, "ground_state": {"method": "r²SCAN+rVV10", "program": "our DFT code", "energy_above_hull_meV_per_atom": 16, "magnetic_order": "none"}, "notes_on_the_results": {"notes": ["Part of Sb 5p lies far down, among the s bands, which pull its lower mark down to −11.8 eV, and can pull its centre too, which comes out at −4.43 eV, so neither is given as a value.", "The highest energy at which Cs 5p holds most of the states is −7.79 eV, and the next band begins 3.15 eV above that."]}, "run_times": {"this_property": ["Our DFT code, r²SCAN+rVV10 single point with density of states (14 atoms, 48 k-points, 384-point k-mesh for the density of states): 29 s on 16 vCPUs (Intel Xeon)."]}}